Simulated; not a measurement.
{"formula": "RbGa3(SeO3)2F6", "space_group": "P6_3mc", "property": "band gap under pressure", "method": {"name": "r²SCAN, from cells of slightly less and more volume with the shape and atoms relaxed, at 0 K", "program": "dft", "known_error": "In our tests of r²SCAN on nine mostly stiff crystals without moments, the gap's dE/d ln V was on average 1.0 eV from the measured one and its dE/dP 7 meV per GPa, though a soft crystal's error per GPa can be many times that."}, "notes": ["The remaining notes are on the crystal's structure and ground state.", "The gap in r²SCAN is typically 20 to 30% too narrow, by our tests."], "caution": "Some of these results are doubtful; see the notes after them.", "values": {"gap_slope_with_pressure_meV_per_GPa": -14.9, "gap_slope_with_log_volume_eV": 0.5, "least_direct_gap_slope_with_log_volume_eV": -1.08, "hydrostatic_bulk_modulus_GPa": 33.8}, "structure": {"cell": {"a": 7.181, "c": 11.737}, "sites": [["Rb", "2b", "1/3", "2/3", 0.0051], ["Ga", "6c", 0.1662, 0.8338, 0.305], ["Se", "2a", 0, 0, 0.0891], ["Se", "2b", "1/3", "2/3", 0.5224], ["O", "6c", 0.1244, 0.8756, 0.1507], ["O", "6c", 0.2092, 0.7908, 0.4615], ["F", "6c", 0.1283, 0.8717, 0.8457], ["F", "6c", 0.46, 0.54, 0.2679]], "relaxed_in": "r²SCAN", "starting_structure": "a measured one from the Crystallography Open Database"}, "ground_state": {"method": "r²SCAN", "program": "dft", "energy_above_hull_meV_per_atom": 0, "band_gap_eV": 5.81, "magnetic_order": "none"}, "notes_on_the_results": {"notes": ["With 2% less and more volume (steps of 0.02 in ln V), and the shape and atoms relaxed, the pressure changes by +0.73 and −0.62 GPa, which is a bulk modulus of 33.8 GPa. Each 1% of volume changes a by 0.15% and c by 0.71%.", "The r²SCAN gap changes by −11 meV when squeezed and by +9 meV when stretched, so dE/d ln V is 0.50 eV and dE/dP is −14.9 meV per GPa.", "The least direct gap changes by +23 meV when squeezed and by −20 meV when stretched, so its dE/d ln V is −1.08 eV and its dE/dP is 31.9 meV per GPa.", "A slope of under 1 eV in the volume is within the method's error, so even its sign is unsure."]}, "run_times": {"this_property": ["r²SCAN relaxation in a fixed cell, 5 runs (36 atoms, 108 k-points): from 23 s (1 step) to 62 s (5 steps) on 16 vCPUs, summing to 4.0 min.", "r²SCAN single point with band energies, 3 runs (36 atoms, 32 k-points): from 17 s to 22 s (both of those: bands at 25 k-points) on 16 vCPUs, summing to 56 s.", "Together these used 79 vCPU-minutes."]}}